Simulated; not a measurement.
{"formula": "Mo5Ge3", "space_group": "I4/mcm", "property": "shifts of the vibrations at Γ with pressure", "method": {"name": "harmonic modes at Γ, from force constants by perturbation theory in r²SCAN, in cells with 2% less and more volume, with the shape and atoms relaxed", "program": "The DFT code, with our own scripts for the modes and their slopes", "known_error": "In our only test on a metal, Sb, the slope was nearly twice the measured one, while in 14 insulators without moments, half of 62 measured slopes, all under 10 cm⁻¹ per GPa, were met within 0.4."}, "notes": ["A Grüneisen parameter is −d ln ν/d ln V, and a slope is that times the frequency over the bulk modulus, both at zero pressure and 0 K.", "In our tests, two codes' Grüneisen parameters differed by up to 0.15 for lines above 170 cm⁻¹, and mostly by up to 0.4 for those from 90 to 150, and none under 90 was compared. For a line near 90 cm⁻¹ that pressure softens fast, they were −5.9 and −4.4.", "The k-points can move a metal's low modes far: in our tests a denser mesh raised one by half in one metal, and made a large imaginary one real in another."], "caution": "Some of these results are doubtful; see the notes after them.", "values": {"highest_mode_slope_cm-1_per_GPa": 2.8, "highest_mode_gruneisen_parameter": 2.01, "least_gruneisen_parameter_of_modes_from_50_cm-1": 1.3, "modes": [{"frequency_cm-1": 105, "symmetry": "Eu", "allowed_in": "infrared", "gruneisen_parameter": 2.0, "slope_cm-1_per_GPa": 0.9, "kinetic_energy_and_motion": "Mo 66%, Ge 34%"}, {"frequency_cm-1": 110, "symmetry": "Eg", "allowed_in": "Raman", "gruneisen_parameter": 1.3, "slope_cm-1_per_GPa": 0.6, "kinetic_energy_and_motion": "Mo 55%, Ge 45%"}, {"frequency_cm-1": 111, "symmetry": "B1u", "allowed_in": "neither Raman nor infrared", "gruneisen_parameter": 2.5, "slope_cm-1_per_GPa": 1.2, "kinetic_energy_and_motion": "Ge 57%, Mo 43%"}, {"frequency_cm-1": 123, "symmetry": "B1g", "allowed_in": "Raman", "gruneisen_parameter": 1.3, "slope_cm-1_per_GPa": 0.7, "kinetic_energy_and_motion": "Mo 55%, Ge 45%"}, {"frequency_cm-1": 130, "symmetry": "A2u", "allowed_in": "infrared", "gruneisen_parameter": 2.0, "slope_cm-1_per_GPa": 1.1, "kinetic_energy_and_motion": "Mo 57%, Ge 43%"}, {"frequency_cm-1": 138, "symmetry": "A2g", "allowed_in": "neither Raman nor infrared", "gruneisen_parameter": 2.3, "slope_cm-1_per_GPa": 1.4, "kinetic_energy_and_motion": "Mo 91%"}, {"frequency_cm-1": 139, "symmetry": "B2g", "allowed_in": "Raman", "gruneisen_parameter": 2.8, "slope_cm-1_per_GPa": 1.7, "kinetic_energy_and_motion": "Mo 78%, Ge 22%"}, {"frequency_cm-1": 141, "symmetry": "Eg", "allowed_in": "Raman", "gruneisen_parameter": 1.9, "slope_cm-1_per_GPa": 1.2, "kinetic_energy_and_motion": "Mo 88%"}, {"frequency_cm-1": 149, "symmetry": "Eg", "allowed_in": "Raman", "gruneisen_parameter": 2.2, "slope_cm-1_per_GPa": 1.4, "kinetic_energy_and_motion": "Ge 51%, Mo 49%; stretches Mo–Ge"}, {"frequency_cm-1": 151, "symmetry": "A1g", "allowed_in": "Raman", "gruneisen_parameter": 1.5, "slope_cm-1_per_GPa": 1.0, "kinetic_energy_and_motion": "Mo 70%, Ge 30%"}, {"frequency_cm-1": 152, "symmetry": "A2u", "allowed_in": "infrared", "gruneisen_parameter": 2.1, "slope_cm-1_per_GPa": 1.4, "kinetic_energy_and_motion": "Ge 56%, Mo 44%"}, {"frequency_cm-1": 153, "symmetry": "B1g", "allowed_in": "Raman", "gruneisen_parameter": 2.5, "slope_cm-1_per_GPa": 1.6, "kinetic_energy_and_motion": "Mo 100%"}, {"frequency_cm-1": 156, "symmetry": "Eu", "allowed_in": "infrared", "gruneisen_parameter": 2.1, "slope_cm-1_per_GPa": 1.4, "kinetic_energy_and_motion": "Mo 87%"}, {"frequency_cm-1": 159, "symmetry": "B2u", "allowed_in": "neither Raman nor infrared", "gruneisen_parameter": 1.7, "slope_cm-1_per_GPa": 1.2, "kinetic_energy_and_motion": "Mo 100%"}, {"frequency_cm-1": 173, "symmetry": "A2u", "allowed_in": "infrared", "gruneisen_parameter": 2.24, "slope_cm-1_per_GPa": 1.7, "kinetic_energy_and_motion": "Ge 69%, Mo 31%; stretches Mo–Ge"}, {"frequency_cm-1": 182, "symmetry": "B1u", "allowed_in": "neither Raman nor infrared", "gruneisen_parameter": 2.93, "slope_cm-1_per_GPa": 2.3, "kinetic_energy_and_motion": "Mo 57%, Ge 43%; stretches Mo–Ge"}, {"frequency_cm-1": 187, "symmetry": "A1g", "allowed_in": "Raman", "gruneisen_parameter": 2.75, "slope_cm-1_per_GPa": 2.2, "kinetic_energy_and_motion": "Mo 98%"}, {"frequency_cm-1": 187, "symmetry": "A1u", "allowed_in": "neither Raman nor infrared", "gruneisen_parameter": 2.41, "slope_cm-1_per_GPa": 2.0, "kinetic_energy_and_motion": "Mo 100%"}, {"frequency_cm-1": 191, "symmetry": "Eu", "allowed_in": "infrared", "gruneisen_parameter": 2.2, "slope_cm-1_per_GPa": 1.8, "kinetic_energy_and_motion": "Mo 87%"}, {"frequency_cm-1": 194, "symmetry": "A2g", "allowed_in": "neither Raman nor infrared", "gruneisen_parameter": 1.53, "slope_cm-1_per_GPa": 1.3, "kinetic_energy_and_motion": "Mo 90%"}, {"frequency_cm-1": 196, "symmetry": "Eu", "allowed_in": "infrared", "gruneisen_parameter": 2.28, "slope_cm-1_per_GPa": 1.9, "kinetic_energy_and_motion": "Mo 89%"}, {"frequency_cm-1": 204, "symmetry": "B2g", "allowed_in": "Raman", "gruneisen_parameter": 2.26, "slope_cm-1_per_GPa": 2.0, "kinetic_energy_and_motion": "Mo 99%"}, {"frequency_cm-1": 207, "symmetry": "Eg", "allowed_in": "Raman", "gruneisen_parameter": 2.16, "slope_cm-1_per_GPa": 1.9, "kinetic_energy_and_motion": "Ge 63%, Mo 37%; stretches Mo–Ge"}, {"frequency_cm-1": 232, "symmetry": "A2g", "allowed_in": "neither Raman nor infrared", "gruneisen_parameter": 1.56, "slope_cm-1_per_GPa": 1.6, "kinetic_energy_and_motion": "Ge 87%; stretches Mo–Ge"}, {"frequency_cm-1": 235, "symmetry": "B2g", "allowed_in": "Raman", "gruneisen_parameter": 2.57, "slope_cm-1_per_GPa": 2.6, "kinetic_energy_and_motion": "Mo 81%, Ge 19%"}, {"frequency_cm-1": 236, "symmetry": "Eg", "allowed_in": "Raman", "gruneisen_parameter": 1.76, "slope_cm-1_per_GPa": 1.8, "kinetic_energy_and_motion": "Mo 72%, Ge 28%; stretches Mo–Ge"}, {"frequency_cm-1": 248, "symmetry": "Eu", "allowed_in": "infrared", "gruneisen_parameter": 2.27, "slope_cm-1_per_GPa": 2.5, "kinetic_energy_and_motion": "Ge 64%, Mo 36%; stretches Mo–Ge"}, {"frequency_cm-1": 254, "symmetry": "Eu", "allowed_in": "infrared", "gruneisen_parameter": 1.7, "slope_cm-1_per_GPa": 1.9, "kinetic_energy_and_motion": "Ge 70%, Mo 30%; stretches Mo–Ge"}, {"frequency_cm-1": 272, "symmetry": "B1g", "allowed_in": "Raman", "gruneisen_parameter": 1.95, "slope_cm-1_per_GPa": 2.3, "kinetic_energy_and_motion": "Ge 55%, Mo 45%; stretches Mo–Ge"}, {"frequency_cm-1": 282, "symmetry": "A1g", "allowed_in": "Raman", "gruneisen_parameter": 1.91, "slope_cm-1_per_GPa": 2.4, "kinetic_energy_and_motion": "Ge 68%, Mo 32%; stretches Mo–Ge"}, {"frequency_cm-1": 289, "symmetry": "B2g", "allowed_in": "Raman", "gruneisen_parameter": 2.06, "slope_cm-1_per_GPa": 2.6, "kinetic_energy_and_motion": "Ge 58%, Mo 42%; stretches Mo–Ge"}, {"frequency_cm-1": 292, "symmetry": "Eu", "allowed_in": "infrared", "gruneisen_parameter": 1.75, "slope_cm-1_per_GPa": 2.2, "kinetic_energy_and_motion": "Ge 63%, Mo 37%; stretches Mo–Ge"}, {"frequency_cm-1": 326, "symmetry": "A2g", "allowed_in": "neither Raman nor infrared", "gruneisen_parameter": 2.01, "slope_cm-1_per_GPa": 2.8, "kinetic_energy_and_motion": "Ge 93%; stretches Ge–Ge and Mo–Ge"}], "bulk_modulus_GPa": 230, "percent_change_of_axes_for_1_percent_of_volume": {"a": 0.31, "c": 0.38}}, "structure": {"cell": {"a": 9.847, "c": 4.958}, "sites": [["Mo", "4b", 0, 0.5, 0.25], ["Mo", "16k", 0.0775, 0.23, 0], ["Ge", "4a", 0, 0, 0.25], ["Ge", "8h", 0.1678, 0.6678, 0]], "relaxed_in": "r²SCAN", "starting_structure": "a calculated one from the Materials Project"}, "ground_state": {"method": "r²SCAN", "program": "dft", "energy_above_hull_meV_per_atom": 47, "magnetic_order": "none"}, "notes_on_the_results": {"notes": ["If it's really a metal, free electrons largely hide the infrared lines.", "A separate calculation of its harmonic spectrum, by frozen waves, found no imaginary mode at its own wavevectors."]}, "run_times": {"this_property": ["r²SCAN relaxation in a fixed cell, 5 runs (16 atoms, 360 k-points): from 15 s to 27 s (both of those: 3 steps) on 16 vCPUs (AMD EPYC), summing to 1.7 min.", "r²SCAN DFPT Γ-point phonons with their ground state, 3 runs (16 atoms, 360 k-points): 27 to 33 min each on 16 vCPUs (AMD EPYC), summing to 91 min.", "Together these used 25 vCPU-hours."]}}